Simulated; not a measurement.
{"formula": "Ca12Al14O33", "space_group": "I-4", "property": "the optical frequencies, with the atoms that move in each", "method": {"name": "lattice dynamics at Γ, starting from the crystal as relaxed in optB88-vdW", "program": "VASP 6.6.1", "run_in": "optB88-vdW", "as_run": ["VASP calculated the vibrations at Γ from displacements in optB88-vdW, for the relaxed crystal."], "in_general": "The harmonic frequencies at the zone centre of the primitive cell are calculated in the ground state's own method and magnetic order, for a metal or an insulator. They leave out the longitudinal shift, anharmonicity and the rest of the zone, so they can't show that a crystal is stable. Against 15 or more crystals' measurements, r²SCAN's and HSE06's highest frequency was typically 2 or 3% off, more if soft. Our DFT code gives the force constants, or VASP the forces on displaced atoms, from which our own scripts take them. The scripts impose the crystal's symmetry and the acoustic sum rule, and find the modes.", "caveats": ["The real crystal has an extra oxide ion in a sixth of its cages, at random. This is an ordered model of it."]}, "notes": ["VASP calculated the vibrations at Γ from displacements in optB88-vdW, for the relaxed crystal."], "structure": {"cell": {"a": 12.048, "c": 11.945}, "sites": [["Ca", "4e", 0, 0, 0.3217], ["Ca", "4f", 0, 0.5, 0.5148], ["Ca", "8g", 0.1111, 0.2471, 0.1225], ["Ca", "8g", 0.1355, 0.7542, 0.6232], ["Al", "2a", 0, 0, 0], ["Al", "2c", 0, 0.5, 0.25], ["Al", "8g", 0.0164, 0.7691, 0.8567], ["Al", "8g", 0.0182, 0.7304, 0.3923], ["Al", "8g", 0.1259, 0.2504, 0.6258], ["O", "2b", 0, 0, 0.5], ["O", "8g", 0.0352, 0.1905, 0.7231], ["O", "8g", 0.0371, 0.3089, 0.5252], ["O", "8g", 0.0592, 0.5968, 0.3413], ["O", "8g", 0.0608, 0.893, 0.9213], ["O", "8g", 0.0678, 0.3185, 0.9364], ["O", "8g", 0.0693, 0.1936, 0.3064], ["O", "8g", 0.1473, 0.7112, 0.8146], ["O", "8g", 0.1539, 0.7793, 0.4283]], "relaxed_in": "optB88-vdW", "starting_structure": "a calculated one from the Alexandria database"}, "values": {"lowest_optical_vibration_at_Γ_in_cm⁻¹": 39, "highest_vibration_at_Γ_without_the_longitudinal_shift_in_cm⁻¹": 910}, "notes_on_the_results": {"notes": ["Optical vibrations at Γ in cm⁻¹, each with the element that has the largest share of its kinetic energy: 39 (×2, 72% O), 72 (×2, 81% O), 73 (71% Ca), 98 (48% O), 118 (×2, 53% O), 131 (59% O), 132 (×2, 47% Ca), 138 (56% Ca), 141 (67% Ca), 148 (×2, 46% O), 151 (49% Ca), 152 (48% Ca), 154 (×2, 66% Ca), 154 (43% O), 157 (52% Ca), 165 (×2, 73% Ca), 165 (67% Ca), 170 (45% Ca), 172 (×2, 49% Ca), 175 (53% Ca), 177 (56% Ca), 180 (61% Ca), 182 (×2, 46% Ca), 182 (68% Ca), 183 (48% Ca), 188 (×2, 58% Ca), 200 (55% O), 201 (×2, 67% Ca), 202 (53% O), 208 (×2, 46% O), 214 (48% Ca), 217 (×2, 50% O), 227 (49% O), 231 (×2, 48% O), 232 (50% O), 234 (71% O), 242 (63% Ca), 243 (67% O), 245 (44% O), 246 (×2, 52% Ca), 256 (67% Ca), 256 (×2, 60% O), 259 (48% O), 260 (×2, 57% Ca), 265 (64% O), 265 (57% O), 267 (64% O), 268 (×2, 59% O), 273 (66% O), 275 (×2, 57% O), 281 (44% O), 288 (58% O), 289 (×2, 58% O), 290 (65% O), 298 (70% O), 301 (×2, 62% O), 304 (76% O), 309 (79% O), 311 (×2, 67% O), 317 (81% O), 326 (87% O), 333 (×2, 54% O), 336 (69% O), 341 (50% O), 343 (×2, 46% O), 346 (46% O), 352 (×2, 51% O), 353 (61% O), 367 (69% O), 372 (×2, 75% O), 378 (77% O), 378 (78% O), 388 (×2, 61% O), 393 (79% O), 399 (65% O), 401 (74% O), 404 (×2, 74% O), 406 (71% O), 409 (×2, 75% O), 415 (74% O), 425 (76% O), 431 (×2, 77% O), 432 (81% O), 432 (75% O), 438 (59% O), 445 (×2, 58% O), 495 (×2, 58% O), 504 (62% O), 506 (71% O), 509 (62% O), 530 (62% O), 550 (69% O), 561 (×2, 62% O), 561 (62% O), 565 (54% Al), 575 (×2, 50% Al), 582 (62% O), 592 (×2, 64% Al), 594 (56% Al), 604 (×2, 66% Al), 606 (54% Al), 616 (62% Al), 617 (70% Al), 628 (55% Al), 637 (×2, 62% Al), 754 (71% O), 764 (×2, 59% O), 766 (59% O), 796 (62% O), 797 (×2, 66% O), 800 (75% O), 805 (×2, 71% O), 806 (74% O), 818 (×2, 74% O), 823 (74% O), 833 (72% O), 834 (×2, 73% O), 834 (63% O), 835 (63% O), 857 (79% O), 862 (84% O), 864 (×2, 77% O), 865 (85% O), 873 (85% O), 877 (×2, 81% O), 892 (81% O), 895 (76% O), 906 (×2, 75% O), 910 (74% O). In a polar crystal these are the transverse frequencies.", "Each element's frequency in cm⁻¹, if one of its atoms moved in every primitive cell, all in step, with the other atoms held, as a root mean square over sites and directions: Ca 230, Al 533 and O 512. The root mean square of all the frequencies at Γ, with the three acoustic ones as zero, is 474 cm⁻¹."]}, "run_times": {"this_calculation": ["VASP, optB88-vdW forces in one displaced cell for Γ phonons, 90 runs (59 atoms, 3×3×3 k-mesh): 15 to 62 min each on 16 vCPUs, summing to 41 h."]}}